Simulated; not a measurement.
{"formula": "C5H6AgClN4O6", "space_group": "P-1", "property": "effective masses", "method": {"name": "r²SCAN+rVV10 without spin–orbit coupling or phonons, as the bare bands' conductivity masses, averaged over each edge's carriers at 300 K", "program": "The DFT code and BoltzTraP2 26.3.1"}, "notes": ["A carrier's mass is the harmonic mean over directions.", "The distance to the next band is the least at one k-point, among the states within 0.1 eV of the edge.", "A density-of-states mass gives the effective density of states at 300 K, and can lie under the conductivity mass where a band isn't parabolic.", "Values are capped at 50 mₑ. A heavier mass is only rough, and the interpolation's noise can make it far too light.", "Coordinates of k are in the reciprocal axes of the conventional cell.", "The remaining notes are on the crystal's structure and ground state.", "r²SCAN+rVV10 puts Cu's and Ag's filled d levels too high, so such a compound's gap is typically 0.6 to 1.1 eV too narrow, and can close."], "caution": "The crystal's structure or ground state is in some doubt; see the notes after the results.", "structure": {"cell": {"a": 5.426, "b": 8.647, "c": 11.098, "alpha": 73.46, "beta": 82.61, "gamma": 73.62}, "sites": [["Ag", "2i", 0.2051, 0.0423, 0.407], ["C", "2i", 0.0355, 0.2362, 0.6076], ["C", "2i", 0.071, 0.5934, 0.249], ["C", "2i", 0.2567, 0.6731, 0.1954], ["C", "2i", 0.2868, 0.8028, 0.2426], ["C", "2i", 0.3372, 0.3324, 0.5], ["O", "2i", 0.159, 0.9118, 0.8906], ["O", "2i", 0.0845, 0.7123, 0.801], ["O", "2i", 0.2536, 0.2189, 0.9725], ["O", "2i", 0.3674, 0.8761, 0.6944], ["O", "2i", 0.5107, 0.3329, 0.1169], ["O", "2i", 0.4528, 0.8894, 0.1942], ["N", "2i", 0.0754, 0.3578, 0.6532], ["N", "2i", 0.144, 0.8446, 0.3419], ["N", "2i", 0.2011, 0.219, 0.5095], ["N", "2i", 0.269, 0.4209, 0.5837], ["H", "2i", 0.0294, 0.4948, 0.2198], ["H", "2i", 0.1274, 0.1582, 0.0151], ["H", "2i", 0.3229, 0.2484, 0.0371], ["H", "2i", 0.3776, 0.638, 0.1172], ["H", "2i", 0.4337, 0.1495, 0.8795], ["H", "2i", 0.4906, 0.3504, 0.4295], ["Cl", "2i", 0.2752, 0.7919, 0.817]], "relaxed_in": "r²SCAN+rVV10", "starting_structure": "a measured one from the Crystallography Open Database"}, "values": {"electron_mass_mₑ": 14, "electron_masses_by_direction_mₑ": {"along a": 5.2, "at 9° from the normal to the ac plane": 49, "at 7° from the normal to the ab plane": "over 50"}, "electron_density_of_states_mass_mₑ": 11, "effective_density_of_conduction_states_at_300_K_per_cm3": 9.6e+20, "conduction_bottom_at": "zone-boundary point k = (0.5, 0.5, 0.5)", "distance_to_the_next_conduction_band_eV": 0.21, "hole_mass_mₑ": 23, "hole_masses_by_direction_mₑ": {"at 3° from a": 8.0, "at 19° from the normal to the ac plane": "over 50", "at 3° from the normal to the ab plane": "over 50"}, "hole_density_of_states_mass_mₑ": 13, "effective_density_of_valence_states_at_300_K_per_cm3": 1.2e+21, "valence_top_at": "Γ", "distance_to_the_next_valence_band_eV": 0.54}, "ground_state": {"method": "r²SCAN+rVV10", "program": "dft", "energy_above_hull_meV_per_atom": 538, "magnetic_order": "none"}, "notes_on_the_results": {"notes": ["Electrons, whose edge lies at the zone-boundary point k = (0.5, 0.5, 0.5): 5.25 mₑ along a, 48.7 at 9° from the normal to the ac plane and 260 at 7° from the normal to the ab plane, with a harmonic mean of 14.0. Their density-of-states mass, with all bands and valleys, is 11.4 mₑ. At the edge's own wavevector, the next band lies 0.34 eV higher. Among the states within 0.1 eV of the edge, that vertical distance falls to about 0.21 eV.", "Holes, whose edge lies at Γ: 7.99 mₑ at 3° from a, 170 at 19° from the normal to the ac plane and 680 at 3° from the normal to the ab plane, with a harmonic mean of 22.6. Their density-of-states mass, with all bands and valleys, is 12.8 mₑ. At the edge's own wavevector, the next band lies 0.72 eV lower. Among the states within 0.1 eV of the edge, that vertical distance falls to about 0.54 eV.", "The remaining notes are on the crystal's structure and ground state.", "The crystal's relaxation moved far from the starting structure.", "Its volume ends 6% smaller than in the measured structure from which it began. The calculation leaves out thermal and zero-point expansion."], "on_the_method": {"known_error": "We have no test on crystals of molecules or on bands as narrow as its electrons' and holes', whose masses depend strongly on the functional, and whose real carriers often hop as small polarons."}}, "run_times": {"this_property": ["r²SCAN+rVV10 single point with band energies, 5 runs (46 atoms, 24 k-points): from 9 s (bands at 1 k-point) to 45 s (bands at 320 k-points) on 16 vCPUs, summing to 2.3 min.", "BoltzTraP2, band interpolation and Boltzmann transport (46 atoms, 3 bands, 249 irreducible k-points): 3 s on 4 vCPUs (AMD EPYC).", "Together these used 38 vCPU-minutes."]}}